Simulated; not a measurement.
{"formula": "LaMn2Si2B", "space_group": "P4/mmm", "property": "magnetic ground state among collinear orders", "method": {"name": "r²SCAN", "program": "dft", "known_error": "On metals of V to Ni other than oxides and halides in our tests, it told rightly whether a magnet has a net moment or is an antiferromagnet in 82 of 96, made strong magnets' net moments 14% too large on average, and gave moments to 13 of 22 that have no magnetic order. Its competing phases and elements may have used any of our builds. Put on one zero, their energies agreed within 0.13 meV per atom in nine of ten, but about one magnetic run in fifty ended in another state."}, "notes": ["The moments are spins alone, and a site's is that within a sphere whose radius is about 0.4 of its atom's shortest bond.", "Moments that are too large can reverse the polarisation's sign, as they do in iron.", "In our tests r²SCAN made most magnetic metals' net moments too large, a few by over half. A weak moment can be several times too large, and even a large one may not be real."], "caution": "Some of these results are doubtful; see the notes after them.", "structure": {"cell": {"a": 4.126, "c": 5.529}, "sites": [["La", "1a", 0, 0, 0], ["Mn", "2e", 0, 0.5, 0.5], ["Si", "2h", 0.5, 0.5, 0.2282], ["B", "1b", 0, 0, 0.5]], "relaxed_in": "r²SCAN", "starting_structure": "a calculated one, made by putting other elements into a structure from the Materials Project or the Crystallography Open Database and relaxing it with the learned potential PET-OMat"}, "values": {"magnetic_order": "ferromagnetic", "kind_of_order_is_decided_in_this_method": false, "net_moment_μB_per_formula_unit": 5.38, "magnetisation_T": 0.67, "site_moments_μB": {"Mn": 2.7, "Si": -0.11, "B": -0.29}, "spin_polarisation_at_fermi_level_percent": -4, "list_of_orders": [{"order": "parallel spins", "energy_meV_per_magnetic_atom": 0}, {"order": "spins opposed in none of the Mn–Mn pairs at 2.92 Å and all at 5.53 Å", "energy_meV_per_magnetic_atom": 5.9}, {"order": "spins opposed in half of the Mn–Mn pairs at 2.92 Å and all at 5.53 Å", "energy_meV_per_magnetic_atom": 165}, {"order": "spins opposed in half of the Mn–Mn pairs at 2.92 Å and none at 5.53 Å", "energy_meV_per_magnetic_atom": 181}, {"order": "spins opposed in all of the Mn–Mn pairs at 2.92 Å and none at 5.53 Å", "energy_meV_per_magnetic_atom": 232}]}, "ground_state": {"method": "r²SCAN", "program": "dft", "energy_above_hull_meV_per_atom": 111}, "notes_on_the_results": {"notes": ["By their coarse meshes of k-points, the list's energies can be several meV off.", "The polarisation is averaged over about 0.1 eV, and is negative since it favours the minority spin.", "The magnetic order is undecided, since the lowest states are too close to rank with confidence. One of them has opposed spins and no net moment, and the values are for another.", "This is the lowest state found from 21 collinear starts. The list's distances and energies, per Mn, are from rougher runs with fewer k-points, on one structure close to the final one. With the two compared states relaxed and with the full k-points, the best other state lies 2.4 meV per Mn higher. The list leaves out further states, from +267 up."]}}